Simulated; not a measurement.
{"formula": "Fe2RhSi", "space_group": "F-43m", "property": "orbital make-up of the electronic states", "method": {"name": "r²SCAN, with Löwdin's projections of the states", "program": "our DFT code", "known_error": "In our tests on 61 crystals, our DFT code and VASP agreed within 0.05 eV on a centre and 1 point on a share nine times in ten, but another choice of orbitals often changes a share by 10 to 60% of itself, and typically moves a centre by 0.1 eV, or by 0.3 for an early metal's d and 0.7 for a metal's p."}, "notes": ["Our DFT code projects the states on free atoms' orbitals, made orthogonal by Löwdin's method, and our own script averages over energy, so counts and shares are approximate.", "A shell's centre is the mean energy of the middle 80% of its filled states, over all its element's atoms, and its marks are the means around their 10% and 90% points. Its count includes its share of the bonds, so a formally empty shell has one too.", "Energies are from the Fermi level, and states are counted down to −12 eV, or −17 for Si 3p. A shell may have gaps between its marks, so its centre is a mean and needn't be a level. Weight in a distant band can pull a mark far out, and the centre too.", "Densities of states are of both spins, and are converged to about 5%, except beside narrow peaks and in dips. Those at the Fermi level are averaged over about 0.1 eV, so beside a steep edge they take in its tail.", "The rest of the states lies in shells that aren't named, such as most elements' outer s, or in no orbital, as between the atoms. Most metals' empty p shells aren't projected on, so their neighbours' counts and shares take in part of that weight.", "The remaining notes are on the crystal's structure and ground state.", "r²SCAN puts the magnetic metals Cr, Fe and Co too low in energy beside many of their compounds, so one that has been made can seem unstable, most of all where that element is among its competing phases.", "r²SCAN can give a metal moments that are too large, or that the real one lacks, and can choose the wrong order."], "values": {"filled_shells": {"Fe 3d": {"electrons_per_atom": 6.8, "centre_eV": -2.66, "lower_mark_eV": -5.2, "upper_mark_eV": -0.8}, "Rh 4d": {"electrons_per_atom": 8.4, "centre_eV": -3.69, "lower_mark_eV": -6.1, "upper_mark_eV": -1.3}, "Si 3p": {"electrons_per_atom": 3.1, "centre_eV": -4.82, "lower_mark_eV": -7.0, "upper_mark_eV": -1.8}}, "states_at_the_fermi_level_per_eV_per_atom": 0.37, "mean_states_per_eV_per_atom_in_ranges_from_the_fermi_level": {"−1.5 to 0 eV": 0.93, "−0.3 to 0 eV": 0.57, "0 to 0.3 eV": 0.26, "0 to 1.5 eV": 0.63}, "shares_at_the_fermi_level_percent": {"Fe 3d": 47, "Rh 4d": 27, "Si 3p": 14, "the rest": 12}, "states_at_the_fermi_level_per_eV_per_atom_of_its_element": {"Fe 3d": 0.35, "Rh 4d": 0.4, "Si 3p": 0.21}}, "structure": {"cell": {"a": 5.769}, "sites": [["Fe", "4a", 0, 0, 0], ["Fe", "4c", 0.25, 0.25, 0.25], ["Rh", "4b", 0.5, 0.5, 0.5], ["Si", "4d", 0.75, 0.75, 0.75]], "relaxed_in": "r²SCAN", "starting_structure": "a calculated one from the Open Quantum Materials Database"}, "ground_state": {"method": "r²SCAN", "program": "our DFT code", "energy_above_hull_meV_per_atom": 59, "magnetic_order": "ferromagnetic"}, "notes_on_the_results": {"notes": ["Within 1.5 eV of the Fermi level the density of states, per eV and atom and averaged over about 0.1 eV, is highest (1.62) at −1.05 eV. It stays above half of that from −1.48 to −0.78 eV. Within 1.5 eV of the Fermi level it is lowest (0.21) at +0.30 eV.", "The remaining notes are on the crystal's structure and ground state.", "The crystal lies 59 meV per atom above another structure of this formula, one from our own calculations in space group P4/nmm."]}, "run_times": {"this_property": ["Our DFT code, r²SCAN single point with density of states (4 atoms, 11×11×11 k-mesh, 20×20×20 k-mesh for the density of states, spin-polarised): 27 s on 4 vCPUs (AMD EPYC)."]}}